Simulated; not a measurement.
{"formula": "NiIr2", "space_group": "Immm", "property": "Mössbauer parameters", "of": {"nucleus": "193Ir"}, "method": {"name": "r²SCAN", "program": "dft", "known_error": "These runs use's own PAW data, which differ from the ground state's."}, "notes": ["Spin–orbit coupling is left out, which can move the gradients at and beside Ir. In our tests it moved some heavy elements' by next to nothing, and Bi's in Bi₂Se₃ by over half."], "structure": {"cell": {"a": 2.703, "b": 3.687, "c": 7.849}, "sites": [["Ni", "2a", 0, 0, 0], ["Ir", "4i", 0, 0, 0.3348]], "relaxed_in": "r²SCAN", "starting_structure": "a calculated one, made by putting other elements into a structure from the Materials Project or the Crystallography Open Database and relaxing it with the learned potential PET-OMat"}, "values": {"sites": {"Ir": {"isomer_shift_mm_per_s": 0.53, "quadrupole_splitting_mm_per_s": -0.92, "Vzz_1e21_V_per_m2": -5.99, "asymmetry": 0.03, "Vzz_axis": "along a (towards a neighbouring Ir)"}}}, "ground_state": {"method": "r²SCAN", "program": "dft", "energy_above_hull_meV_per_atom": 7, "magnetic_order": "none"}, "notes_on_the_results": {"notes": ["The parameters are for atoms at rest. Velocities are for the γ ray of 73 keV. The splitting has the sign of eQVzz, for the ground level's tabulated quadrupole moment Q of +751 mb (Stone, IAEA, INDC(NDS)-0833, 2021).", "By Löwdin's projections in the DFT code, Ir's d orbitals hold 7.88 electrons, and dxy + dx²−y² − (dxz + dyz)/2 − dz² is −0.03, with z along the axis of Vzz. These counts move charge from anions to cations, so they compare only between sites with like neighbours, and to about 0.03 electron. A positive imbalance makes Vzz more positive, but uneven p orbitals, which aren't counted, often outweigh it.", "The isomer shift is against Ir metal, from the density at the nucleus by a straight line that is fitted to the measured shifts of 7 sites. So few sites make the known error itself unsure, and five of them are complex ions, which we calculated in salts of our own choice."]}, "run_times": {"this_property": ["r²SCAN single point with electric field gradients (3 atoms, 29,160 k-points): 2.0 min on 4 vCPUs (Intel Xeon).", "r²SCAN single point with electric field gradients on a coarser k-mesh as a check (3 atoms, 10,240 k-points): 44 s on 4 vCPUs (Intel Xeon).", "r²SCAN single point (3 atoms, 6,000 k-points): 20 s on 4 vCPUs (AMD EPYC).", "Together these used 12 vCPU-minutes."]}}